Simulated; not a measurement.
{"formula": "Sr2CoPtO6", "space_group": "P2_1/c", "property": "band gap", "method": {"name": "HSE06, without phonons or spin–orbit coupling", "program": "dft", "known_error": "In our tests on 44 magnetic insulators of 3d metals, HSE06 missed the measured gap, mostly an edge of absorption, by 0.7 eV on average, and was usually too wide."}, "notes": ["The least direct gap is taken within one spin.", "HSE06's band edges were sought on its k-mesh, at points where the ground state's bands lie at or near their edges, and where its own levels pointed to a narrower gap. So a place that symmetry doesn't fix is usually taken from those bands, and is only rough.", "HSE06 with spin–orbit coupling isn't set up here for magnets.", "Spin–orbit coupling, which is left out, may change this gap.", "Coordinates of k are in the reciprocal axes of the conventional cell.", "The remaining notes are on the crystal's structure and ground state.", "The magnetic orders were compared without spin–orbit coupling, which is strong on Pt, and can change which is lowest.", "r²SCAN+U can choose the wrong magnetic order, or give one to a crystal that really has none."], "caution": "Some of these results are doubtful; see the notes after them.", "values": {"band_gap_eV": 0.41, "gap_type": "indirect", "valence_top_at": "zone-boundary point k = (0.5, 0.5, −0.5)", "conduction_bottom_at": "near k = (0.31, 0, 0.01)", "least_direct_gap_eV": 0.53, "least_direct_gap_at": "near k = (0.31, 0, 0.01)", "band_gap_with_spin_orbit_eV": null, "sizes_of_the_largest_moments_within_atomic_spheres_μB": {"Co": 3.02, "Pt": 0.44, "O": 0.21}}, "structure": {"cell": {"a": 5.638, "b": 5.606, "c": 9.494, "beta": 126.03}, "sites": [["Sr", "4e", 0.2512, 0.021, 0.7499], ["Co", "2a", 0, 0, 0], ["Pt", "2d", 0.5, 0, 0.5], ["O", "4e", 0.1939, 0.0057, 0.2451], ["O", "4e", 0.2538, 0.7192, 0.027], ["O", "4e", 0.3098, 0.2253, 0.0277]], "relaxed_in": "r²SCAN+U (U = 2.3 eV on Co)", "starting_structure": "a calculated one from the Alexandria database"}, "ground_state": {"method": "r²SCAN+U", "program": "dft", "energy_above_hull_meV_per_atom": 26, "band_gap_eV": 0.0, "band_gap_with_spin_orbit_eV": 0.0, "magnetic_order": "ferromagnetic", "kind_of_order_is_decided_in_this_method": false}, "notes_on_the_results": {"notes": ["Both edges belong to the minority spin.", "HSE06 can hold up moments and open a false gap in a compound of a 4d or 5d metal that is really a metal, as many ruthenates and molybdates are.", "The remaining notes are on the crystal's structure and ground state.", "The crystal comes out as a metal with its U, which suits insulators: a U favours moments, and an order of charges or orbitals that would open a gap can be missed."]}, "run_times": {"this_property": ["HSE06 single point with band energies, 5 runs (20 atoms, 64 k-points, spin-polarised): from 1.9 min (bands at 10 k-points) to 3.1 min (bands at 11 k-points) on 16 vCPUs (AMD EPYC), summing to 13 min.", "PBEsol+U single point, 6 runs (20 atoms, 12 k-points, spin-polarised): 9 to 11 s each on 4 vCPUs (AMD EPYC), summing to 59 s.", "PBEsol+U search for the lowest filling of the orbitals (20 atoms, 12 k-points, spin-polarised, light settings): 4.1 min on 4 vCPUs (AMD EPYC).", "Together these used 3.9 vCPU-hours."]}}